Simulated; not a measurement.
{"formula": "Pd4Pt15Ag", "space_group": "P4/mmm", "property": "Bader charges", "method": {"name": "r²SCAN, with Bader's analysis of the density", "program": "our DFT code", "known_error": "In our tests on over 100 crystals, our DFT code's and VASP's mean charges of an element differed by 0.01 e in the median, and by about 0.3 e at most, in perchlorates, where our DFT code's match a calculation with all the electrons."}, "notes": ["A Bader charge is not an oxidation state: in a salt it's usually smaller, and in an alloy it also counts how the atoms share the space.", "Our own script averages the atoms' charges, and gives any maximum of the density on a bond between two like atoms of a non-metal or metalloid to those atoms.", "Electrons between the atoms, as in an electride, count as an atom's unless the density has a maximum there.", "The values leave out spin–orbit coupling."], "values": {"mean_charges_e": {"Pd": 0.19, "Pt": -0.07, "Ag": 0.34}, "mean_basin_volumes_Å3": {"Pd": 13.5, "Pt": 15.9, "Ag": 13.2}}, "structure": {"cell": {"a": 3.932, "c": 19.731}, "sites": [["Pd", "2g", 0, 0, 0.202], ["Pd", "2g", 0, 0, 0.4007], ["Pt", "1c", 0.5, 0.5, 0], ["Pt", "2e", 0, 0.5, 0.5], ["Pt", "2h", 0.5, 0.5, 0.2011], ["Pt", "2h", 0.5, 0.5, 0.4007], ["Pt", "4i", 0, 0.5, 0.1017], ["Pt", "4i", 0, 0.5, 0.3012], ["Ag", "1a", 0, 0, 0]], "relaxed_in": "r²SCAN", "starting_structure": "a calculated one from the Alexandria database"}, "ground_state": {"method": "r²SCAN", "program": "our DFT code", "energy_above_hull_meV_per_atom": 11, "magnetic_order": "none"}, "run_times": {"this_property": ["Our DFT code, r²SCAN single point with Bader charges (20 atoms, 784 k-points): 96 s on 16 vCPUs (Intel Xeon)."]}}